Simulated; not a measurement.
{"formula": "BaGaSbS4", "space_group": "P2_1/m", "property": "refractive index and optical absorption", "method": {"name": "r²SCAN+rVV10 by independent particles, moved to HSE06's gap, without excitons, local fields, phonons or spin–orbit coupling", "program": "dft", "known_error": "In our tests on 54 crystals with direct gaps over 1.2 eV, it missed the refractive index measured below the gap by 3% on average, while Abbe numbers were about a quarter too high, and absorption near the edge was often only half the measured."}, "notes": ["If p, d or f levels of Sb form a band edge, spin–orbit coupling mixes them, which can brighten a weak or forbidden transition, though not one that parity forbids, and can shrink the spread between polarisations.", "The onsets share the error of HSE06's gap. In our tests on 150 semiconductors to which it gave 1 to 4 eV, HSE06 missed the measured gap by 0.3 eV on average, and was up to about 1 eV too narrow in ionic ones.", "Coordinates of k are in the reciprocal axes of the conventional cell.", "The remaining notes are on the crystal's structure and ground state.", "The gap in r²SCAN+rVV10 is typically 20 to 30% too narrow, by our tests."], "values": {"refractive_index_at_long_wavelengths": 2.4, "electronic_permittivity": 5.75, "refractive_index_at_589_nm": 2.55, "refractive_index_at_589_nm_by_polarisation": {"along c": 2.52, "along b": 2.55, "perpendicular to the bc plane": 2.57}, "birefringence_at_long_wavelengths": 0.04, "birefringence_at_589_nm": 0.054, "abbe_number": 12, "onset_of_direct_absorption_at_1_per_μm_eV": 3.17, "onset_above_band_gap_eV": 0.1, "onset_of_direct_absorption_at_10_per_μm_eV": 3.47, "direct_absorption_at_589_nm_per_μm": 0, "efficiency_of_an_ideal_solar_cell_0.5_μm_thick_by_direct_absorption_percent": 2.9}, "structure": {"cell": {"a": 7.023, "b": 6.743, "c": 8.337, "beta": 107.85}, "sites": [["Ba", "2e", 0.2403, 0.25, 0.4664], ["Ga", "2e", 0.7606, 0.25, 0.816], ["Sb", "2e", 0.275, 0.25, 0.0073], ["S", "2e", 0.884, 0.25, 0.603], ["S", "2e", 0.9622, 0.25, 0.0889], ["S", "4f", 0.46, 0.0084, 0.222]], "relaxed_in": "r²SCAN+rVV10", "starting_structure": "a calculated one from the Alexandria database"}, "ground_state": {"method": "r²SCAN+rVV10", "program": "dft", "energy_above_hull_meV_per_atom": 82, "magnetic_order": "none"}, "notes_on_the_results": {"notes": ["Every transition is moved up by 0.57 eV, which makes the least direct gap 3.10 eV, as in HSE06. The band gap in HSE06 is 3.07 eV, and without phonons nothing is absorbed between the two.", "The transition across r²SCAN+rVV10's least direct gap, at a point near k = (0.3, 0.3, 0.2), is weak: its Kane energy 2|p|²/m is 0.13 eV, as a mean over polarisations. The first transition at that point whose mean Kane energy is 1 eV or more lies 1.25 eV higher.", "Some polarisation reaches 1 per μm at 3.13 eV, and at 3.33 eV all of them do, a spread of 0.20 eV. The first polarisation lies at 10° from a and the last perpendicular to the ab plane, 82° apart.", "Up to 10 eV, the mean ε₂, smoothed by 0.1 eV, has peaks of 8.2 at 4.6 eV, 8.7 at 6.1 eV and 8.6 at 7.1 eV.", "Sunlight (AM1.5G) offers 1.5 mA/cm² above the band gap of 3.07 eV, of which a film 500 nm thick on a mirror, with no reflection at its front, absorbs 1.1. With only the radiative loss of a perfect absorber with that gap, a film's efficiency would be 2.9%."]}, "run_times": {"this_property": ["HSE06 single point with band energies (14 atoms, 24 k-points, bands at 8 k-points): 26 s on 16 vCPUs (AMD EPYC).", "r²SCAN+rVV10 single point with independent-particle optics (14 atoms, 48 k-points, 140 bands, k·p interpolation between the k-points): 70 s on 4 vCPUs (AMD EPYC).", "r²SCAN+rVV10 single point with independent-particle optics (14 atoms, 48 k-points, 1 k-point for the optics, 40 empty bands): 39 s on 4 vCPUs (AMD EPYC).", "Together these used 14 vCPU-minutes."]}}